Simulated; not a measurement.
{"formula": "EuHgGeSe4", "space_group": "Ama2", "property": "Bader charges", "method": {"name": "r²SCAN+rVV10, with Bader's analysis of the density", "program": "our DFT code", "known_error": "In our tests on over 100 crystals, our DFT code's and VASP's mean charges of an element differed by 0.01 e in the median, and by about 0.3 e at most, in perchlorates, where our DFT code's match a calculation with all the electrons."}, "notes": ["Sites are numbered by element in the order of the structure's list, and are given only where an element's atoms differ by 0.05 e or more.", "A Bader charge is not an oxidation state: in a salt it's usually smaller, and in an alloy it also counts how the atoms share the space.", "Our own script averages the atoms' charges, and gives any maximum of the density on a bond between two like atoms of a non-metal or metalloid to those atoms.", "The values leave out spin–orbit coupling.", "The remaining notes are on the crystal's structure and ground state.", "r²SCAN can make the volume of a compound of divalent Eu 5% too small.", "r²SCAN puts europium's filled 4f states too high, so the real gap may be much wider than r²SCAN's.", "The ground state's band edges weren't searched for again with spin–orbit coupling, so its gap with that may be too wide. The ground state's two gaps alone don't show whether spin–orbit coupling has inverted the bands.", "With spin–orbit coupling a gap in r²SCAN+rVV10 is usually too narrow, unless the bands are inverted, so it needn't be nearer the real one than the gap without.", "r²SCAN+rVV10 can choose the wrong magnetic order, or give one to a crystal that really has none."], "structure": {"cell": {"a": 10.648, "b": 10.546, "c": 6.698}, "sites": [["Eu", "4a", 0, 0, 0], ["Hg", "4b", 0.25, 0.1722, 0.4454], ["Ge", "4b", 0.25, 0.2838, 0.985], ["Se", "4b", 0.25, 0.0869, 0.8052], ["Se", "4b", 0.25, 0.4382, 0.7346], ["Se", "8c", 0.0712, 0.2724, 0.1973]], "relaxed_in": "r²SCAN+rVV10", "starting_structure": "a calculated one from the Open Quantum Materials Database"}, "values": {"mean_charges_e": {"Eu": 1.53, "Hg": 0.44, "Ge": 1.02, "Se": -0.75}, "charges_of_unlike_sites_e": {"Se1": -0.7, "Se2": -0.8, "Se3": -0.75}, "mean_basin_volumes_Å3": {"Eu": 21.2, "Hg": 24.8, "Ge": 15.0, "Se": 31.6}}, "ground_state": {"method": "r²SCAN+rVV10", "program": "our DFT code", "energy_above_hull_meV_per_atom": 0, "magnetic_order": "antiferromagnetic"}, "run_times": {"this_property": ["Our DFT code, r²SCAN+rVV10 single point with Bader charges (28 atoms, 128 k-points, spin-polarised): 5.5 min on 16 vCPUs (AMD EPYC)."]}}